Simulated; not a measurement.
{"formula": "AuSn", "space_group": "Fddd", "property": "Mössbauer parameters", "of": {"nucleus": "197Au"}, "method": {"name": "r²SCAN", "program": "dft", "known_error": "Those of linear gold(I) were 11 to 38% too small, and those of square-planar gold(III) up to 1.9 mm/s off, most of all where the measured one is near zero."}, "notes": ["Spin–orbit coupling is left out, which can move the gradients at and beside Au and Sn. In our tests it moved some heavy elements' by next to nothing, and Bi's in Bi₂Se₃ by over half.", "The line was fitted to shifts from −1.47 to +2.45 mm/s, so one outside that range may be further off."], "structure": {"origin_choice": 2, "cell": {"a": 7.24, "b": 8.652, "c": 11.459}, "sites": [["Au", "16e", 0.3297, 0.125, 0.125], ["Sn", "16f", 0.125, 0.4118, 0.125]], "relaxed_in": "r²SCAN", "starting_structure": "a calculated one from the Alexandria database"}, "values": {"sites": {"Au": {"isomer_shift_mm_per_s": null, "quadrupole_splitting_mm_per_s": 1.15, "Vzz_1e21_V_per_m2": 10.8, "asymmetry": 0.17, "Vzz_axis": "at 74° to its shortest bond (to Sn)"}}}, "ground_state": {"method": "r²SCAN", "program": "dft", "energy_above_hull_meV_per_atom": 41, "magnetic_order": "none"}, "notes_on_the_results": {"notes": ["The parameters are for atoms at rest. Velocities are for the γ ray of 77.3 keV. The splitting has the sign of eQVzz, for the ground level's tabulated quadrupole moment Q of +547 mb (Stone, IAEA, INDC(NDS)-0833, 2021).", "At Au the isomer shift comes out as +4.16 mm/s.", "At Au, a coarser mesh of k-points changes the quadrupole splitting by 0.06 mm/s.", "By Löwdin's projections in the DFT code, Au's d orbitals hold 9.63 electrons, and dxy + dx²−y² − (dxz + dyz)/2 − dz² is −0.02, with z along the axis of Vzz. These counts move charge from anions to cations, so they compare only between sites with like neighbours, and to about 0.03 electron. A positive imbalance makes Vzz more positive, but uneven p orbitals, which aren't counted, often outweigh it.", "The isomer shift is against a source in Pt, from the density at the nucleus by a straight line that is fitted to the measured shifts of 12 sites. It misses those by nearly a fifth of their range, so the shift isn't given as a value.", "The remaining notes are on the crystal's structure and ground state.", "The crystal lies 41 meV per atom above another structure of this formula, a measured one (COD 1510301) in space group P6_3/mmc."]}, "run_times": {"this_property": ["r²SCAN single point with electric field gradients (8 atoms, 2,304 k-points): 2.4 min on 4 vCPUs (Intel Xeon).", "r²SCAN single point with electric field gradients on a coarser k-mesh as a check (8 atoms, 1,152 k-points): 39 s on 4 vCPUs (Intel Xeon).", "r²SCAN single point (8 atoms, 576 k-points): 40 s on 4 vCPUs (AMD EPYC).", "Together these used 15 vCPU-minutes."]}}